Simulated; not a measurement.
{"material": "amorphous B₅₇Si₂₃Al₂₀ oxide", "family": "silicate glasses and oxynitrides", "design": {"base": "B", "second": "Si", "second_percent": 23, "third": "Al", "third_percent": 20, "fourth": null, "fourth_percent": 0, "nitrogen": 0}, "nominal_atomic_percent": {"Al": 7.65, "B": 21.8, "O": 61.76, "Si": 8.8}, "method": "One cell of this glass, which learned potentials quenched from the melt and DFT then relaxed. One cell's values scatter about the glass's. Springs kept the hot anions from pairing. So fast a quench leaves more disorder than a real glass has, and the composition may really crystallise or unmix. VASP then calculated the cells in r²SCAN+rVV10 at one k-point, without spin. A cell counts as relaxed if no force is over 0.15 eV/Å. A learned potential proposes how the ions follow a strain or a field, and directions in which it slides are pinned. That can leave one cell's modulus a fifth too high. The moduli are Voigt's averages, an upper bound. Neighbours are counted within 1.32 times the cation's usual distance to its three nearest anions, and their means are over the cations. The mean bond length averages each kind of bond's median. The formation energy is from the elements' crystals and molecules, whose runs had their own cutoff and k-meshes, with no correction. The electrons' responses are plain r²SCAN's. The spectrum is of independent electrons on a finer mesh, with the empty bands raised by HSE06's shift. Tauc's line is fitted where α is 30,000 to 200,000 per cm, and no gap is given where it ends well below the cells' lowest transitions. The index is at 633 nm, from ε∞ in a finite field, with that spectrum's dispersion.", "check_against_measurements": {"summary": "Against measurements on dense films and bulk glasses of oxides and oxynitrides, this method's mean error, and its root-mean-square error in a change, were: density 1% low and 5% (45 cases); Young's modulus 18% low and 21% (29 cases); index 1% high and 3% (34 cases); dielectric constant κ 3% low and 37% (76 cases); Tauc gap 13% low and 23% (31 cases, and 1 with no value). Over amorphous materials of all sorts, they were 1% high and 2% for 50 bond lengths, and 1% high and 13% for 53 coordination numbers. No formation energy or thermal conductivity was compared.", "properties": {"density": {"bar": "met", "least_change_taken_as_resolved": "12%"}, "Young's modulus": {"bar": "missed, with an error in a change of 21% (23% among films), against a bar of 11% and 64% for predicting no change", "least_change_taken_as_resolved": "26%"}, "refractive index": {"bar": "missed, with an error in a change of 4.1% among films, against a bar of 3.5% and 19% for predicting no change", "least_change_taken_as_resolved": "7%"}, "dielectric constant κ": {"bar": "missed, with an error in a change of 37% (45% among films), against a bar of 15% and 90% for predicting no change", "least_change_taken_as_resolved": "57%"}, "Tauc gap": {"bar": "missed, with an error in a change of 23%, against a bar of 9% and 39% for predicting no change", "least_change_taken_as_resolved": "26%"}, "mean bond length": {"bar": "missed, with an error in a change of 2.7% among films, against a bar of 2% and 22% for predicting no change", "least_change_taken_as_resolved": "4%"}, "mean coordination number": {"bar": "missed, with an error in a change of 13% (15% among films), against a bar of 10% and 69% for predicting no change", "least_change_taken_as_resolved": "17%"}}}, "atoms_in_the_cell": {"Al": 7, "B": 23, "O": 63, "Si": 9}, "density_g_per_cm3": 2.197, "youngs_modulus_gpa": 40.134, "mean_coordination": 3.41, "mean_bond_length_angstrom": 1.521, "formation_energy_ev_per_atom": -2.71, "static_dielectric_constant": 4.235, "refractive_index": 1.508, "tauc_gap_ev": 7.557, "bulk_modulus_gpa": 23.296, "shear_modulus_gpa": 16.545, "electronic_dielectric_constant": 2.25, "hse06_gap_between_levels_at_gamma_ev": 6.94, "failures": [], "structure_from_the_learned_potential": {"cubic_cell_side_angstrom": 10.87, "positions_angstrom": {"Al": [[0.863, 1.83, 7.754], [1.577, 2.054, 1.514], [3.553, 1.493, 3.791], [4.818, 9.364, 0.157], [8.014, 4.059, 5.364], [3.312, 5.46, 6.255], [7.305, 7.039, 4.872]], "B": [[7.575, 7.663, 0.832], [1.427, 7.165, 6.982], [2.52, 1.902, 9.755], [4.967, 1.01, 1.478], [9.823, 4.431, 3.099], [1.452, 6.13, 10.584], [8.955, 1.589, 4.597], [6.12, 8.154, 2.49], [7.299, 8.483, 9.691], [8.92, 8.354, 7.95], [0.222, 9.409, 4.386], [8.669, 0.768, 0.383], [7.244, 3.337, 9.027], [6.135, 5.587, 1.249], [3.613, 7.93, 2.309], [3.904, 7.982, 4.665], [0.026, 4.559, 0.903], [5.501, 10.591, 7.426], [5.476, 3.318, 1.435], [9.511, 2.33, 9.631], [2.642, 9.986, 4.633], [10.254, 3.446, 6.126], [2.438, 8.217, 0.107]], "O": [[8.984, 0.065, 1.489], [4.902, 9.356, 7.423], [5.707, 6.734, 7.801], [6.23, 7.32, 3.501], [3.544, 7.35, 3.527], [4.816, 6.027, 1.199], [5.051, 1.982, 4.448], [0.505, 6.672, 6.056], [8.252, 8.031, 10.584], [3.206, 9.192, 10.49], [6.018, 8.647, 10.086], [5.616, 0.295, 8.666], [5.914, 0.39, 6.335], [3.982, 0.656, 2.271], [8.564, 3.024, 8.896], [2.611, 1.629, 0.105], [1.396, 8.486, 7.323], [9.917, 1.234, 3.735], [9.024, 6.861, 4.815], [4.629, 4.558, 6.853], [7.709, 0.255, 10.382], [3.872, 9.339, 4.762], [2.473, 2.122, 8.519], [9.573, 4.708, 6.265], [1.578, 9.165, 4.368], [0.544, 3.106, 6.618], [0.847, 0.198, 7.275], [4.155, 3.579, 1.143], [2.578, 4.656, 4.931], [2.375, 6.327, 7.406], [4.269, 7.224, 5.766], [9.151, 7.094, 7.442], [2.651, 5.423, 10.68], [5.865, 2.032, 1.629], [0.796, 3.464, 0.949], [2.563, 0.439, 4.716], [2.448, 5.159, 2.389], [0.704, 0.632, 1.834], [0.21, 4.265, 3.758], [6.706, 8.293, 5.876], [6.415, 4.281, 1.521], [7.167, 8.616, 1.742], [6.96, 5.498, 5.843], [7.198, 6.364, 0.981], [10.452, 9.496, 5.576], [8.639, 4.291, 3.737], [1.535, 7.469, 10.285], [6.822, 2.99, 6.085], [9.241, 1.955, 0.075], [9.86, 4.775, 1.775], [2.589, 7.849, 1.461], [6.372, 2.523, 9.76], [7.67, 1.158, 4.532], [2.315, 2.672, 3.117], [6.799, 4.477, 8.447], [9.861, 9.322, 8.043], [7.664, 8.679, 8.406], [4.836, 8.609, 1.925], [5.245, 0.28, 0.279], [0.254, 5.566, 10.839], [9.295, 2.566, 5.576], [10.689, 2.038, 9.114], [10.399, 9.578, 3.224]], "Si": [[10.227, 0.161, 2.533], [6.309, 1.649, 5.375], [3.469, 5.065, 1.144], [1.845, 4.231, 3.596], [6.016, 5.22, 7.244], [5.462, 7.987, 6.81], [9.809, 6.398, 6.127], [6.318, 0.914, 9.937], [0.258, 9.621, 7.07]]}}, "structure_relaxed_by_dft": {"cubic_cell_side_angstrom": 10.868, "positions_angstrom": {"Al": [[0.891, 1.838, 7.737], [1.555, 2.052, 1.515], [3.549, 1.503, 3.792], [4.81, 9.37, 0.161], [8.02, 4.05, 5.386], [3.318, 5.469, 6.24], [7.294, 7.025, 4.873]], "B": [[7.593, 7.692, 0.852], [1.433, 7.16, 6.98], [2.525, 1.899, 9.751], [4.975, 1.008, 1.488], [9.814, 4.423, 3.1], [1.447, 6.116, 10.561], [8.953, 1.584, 4.615], [6.12, 8.159, 2.508], [7.308, 8.504, 9.704], [8.93, 8.347, 7.961], [0.213, 9.407, 4.401], [8.677, 0.772, 0.384], [7.234, 3.336, 9.04], [6.138, 5.596, 1.233], [3.608, 7.922, 2.294], [3.892, 7.979, 4.66], [0.008, 4.556, 0.896], [5.483, 10.591, 7.415], [5.495, 3.316, 1.42], [9.524, 2.342, 9.615], [2.643, 9.996, 4.642], [10.275, 3.443, 6.119], [2.438, 8.209, 0.078]], "O": [[8.97, 0.081, 1.506], [4.886, 9.352, 7.421], [5.698, 6.732, 7.807], [6.215, 7.301, 3.503], [3.535, 7.354, 3.518], [4.811, 6.022, 1.189], [5.048, 2.012, 4.438], [0.504, 6.685, 6.043], [8.27, 8.078, 10.605], [3.204, 9.202, 10.478], [6.028, 8.666, 10.108], [5.637, 0.297, 8.651], [5.872, 0.391, 6.314], [3.991, 0.649, 2.284], [8.553, 3.024, 8.898], [2.585, 1.628, 0.105], [1.413, 8.484, 7.318], [9.916, 1.227, 3.755], [9.013, 6.847, 4.807], [4.622, 4.558, 6.851], [7.712, 0.264, 10.379], [3.869, 9.335, 4.763], [2.495, 2.12, 8.512], [9.587, 4.706, 6.268], [1.572, 9.183, 4.374], [0.583, 3.101, 6.578], [0.86, 0.201, 7.277], [4.174, 3.57, 1.11], [2.586, 4.665, 4.916], [2.364, 6.298, 7.406], [4.247, 7.215, 5.769], [9.152, 7.091, 7.435], [2.639, 5.393, 10.661], [5.877, 2.028, 1.633], [0.772, 3.456, 0.949], [2.571, 0.455, 4.733], [2.457, 5.145, 2.369], [0.699, 0.624, 1.848], [0.213, 4.268, 3.75], [6.686, 8.279, 5.872], [6.431, 4.288, 1.497], [7.181, 8.626, 1.784], [6.967, 5.49, 5.862], [7.184, 6.397, 0.969], [10.445, 9.484, 5.599], [8.638, 4.263, 3.755], [1.546, 7.454, 10.247], [6.822, 2.986, 6.107], [9.275, 1.944, 0.06], [9.84, 4.77, 1.775], [2.592, 7.826, 1.434], [6.357, 2.521, 9.771], [7.664, 1.156, 4.554], [2.315, 2.673, 3.103], [6.781, 4.48, 8.467], [9.882, 9.306, 8.073], [7.669, 8.67, 8.411], [4.835, 8.605, 1.92], [5.236, 0.286, 0.273], [0.24, 5.566, 10.834], [9.297, 2.562, 5.6], [10.707, 2.078, 9.08], [10.377, 9.573, 3.242]], "Si": [[10.217, 0.157, 2.546], [6.295, 1.654, 5.377], [3.473, 5.05, 1.119], [1.848, 4.234, 3.584], [6.01, 5.213, 7.255], [5.445, 7.979, 6.815], [9.81, 6.398, 6.119], [6.315, 0.908, 9.935], [0.268, 9.62, 7.087]]}}, "run_times": ["melt and quench on the learned potential PET-MAD-S 1.6 (with VASP's single points, to correct its pressure), 6 runs (102 atoms): 5,648 to 7,483 s each on 4 vCPUs (AMD EPYC).", "r²SCAN+rVV10 relaxation in VASP, 6 runs (102 atoms): 296 to 433 s each on 16 vCPUs (AMD EPYC, Intel Xeon).", "r²SCAN response to a field in VASP, 4 runs (102 atoms): 824 to 3,553 s each on 16 vCPUs (AMD EPYC, Intel Xeon).", "r²SCAN+rVV10 force constants in VASP, 4 runs (102 atoms): 397 to 867 s each on 16 vCPUs (AMD EPYC).", "r²SCAN+rVV10 elastic constants in VASP, 6 runs (102 atoms): 820 to 1,122 s each on 16 vCPUs (AMD EPYC, Intel Xeon).", "HSE06 levels in VASP, 4 runs (102 atoms): 105 to 162 s each on 16 vCPUs (AMD EPYC).", "r²SCAN optical spectrum in VASP, 4 runs (102 atoms): 486 to 555 s each on 16 vCPUs (AMD EPYC).", "r²SCAN response to a field in VASP (again, by damped steps, as the Born charges had missed their sum rule), 2 runs (102 atoms): 1,137 to 1,705 s each on 16 vCPUs (AMD EPYC)."]}